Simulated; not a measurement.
{"formula": "Pd4PtAg5", "space_group": "P-1", "property": "relaxed structure and formation energy", "method": {"name": "r²SCAN", "program": "dft", "known_error": "On alloys and other crystals with few anions or none in our tests, it missed measured formation enthalpies by 0.05 eV per atom and volumes by 1.5% on average. Its competing phases and elements may have used any of our builds. Put on one zero, their energies agreed within 0.13 meV per atom in nine of ten, but about one magnetic run in fifty ended in another state."}, "notes": ["A learned potential took the relaxation's first steps, and DFT finished it. No distortion of lower symmetry was looked for, except any that an order of spins or orbitals brings, so the crystal may be unstable against one.", "The values with spin–orbit coupling rest on a further run, with no atom moved. All the others leave it out.", "The hull is built from a list of measured and predicted phases of these elements, in the same method. Most of those were relaxed by a learned potential and then loosely by DFT, which in a few left the potential's cell as it was.", "In our tests the cohesive energies of 22 transition metals missed by 0.4 eV per atom on average, and a compound carries its elements' errors in proportion.", "The states at the Fermi level are averaged over about 0.1 eV.", "A label such as Pd1 counts that element's sites, in the structure's order.", "The formation energy is relative to fcc Pd (ferromagnetic in r²SCAN, unlike the real metal; the moments lower that metal by about 10 meV per Pd atom), fcc Pt and fcc Ag.", "Our list of phases has no other structure of this formula, so none was compared."], "values": {"formation_energy_eV_per_atom": -0.059, "energy_above_hull_meV_per_atom": 18, "cohesive_energy_eV_per_atom": 3.7, "band_gap_eV": 0.0, "states_at_fermi_level_per_eV_per_atom": 0.5, "unenhanced_sommerfeld_coefficient_mJ_per_K2_per_mol_of_atoms": 1.18, "density_g_per_cm3": 12.03, "volume_Å3_per_atom": 16.01, "magnetic_order": "none", "formation_energy_with_spin_orbit_eV_per_atom": -0.056, "band_gap_with_spin_orbit_eV": 0.0, "states_at_fermi_level_with_spin_orbit_per_eV_per_atom": 0.5, "dimensions_of_bonding": 3, "is_polar": false, "nearest_neighbours_Å": {"Pd–Pd": 2.75, "Pd–Ag": 2.79, "Pd–Pt": 2.79, "Ag–Ag": 2.82}, "neighbours": {"Pd1": "8 Ag at 2.79 to 2.87 Å, 1 Pt at 2.82 Å and 3 Pd (1 at 2.82 and 2 at 2.86 Å) [cuboctahedron]", "Pd2": "3 Pd (1 at 2.75, 1 at 2.82 and 1 at 2.86 Å), 2 Pt at 2.79 and 2.81 Å and 7 Ag at 2.81 to 2.86 Å [cuboctahedron]", "Pt": "6 Pd (2 at 2.79, 2 at 2.81 and 2 at 2.82 Å) and 6 Ag (2 at 2.82 and 4 at 2.84 Å) [cuboctahedron]", "Ag1": "6 Ag (4 at 2.82 and 2 at 2.85 Å), 2 Pt at 2.84 Å and 4 Pd (2 at 2.85 and 2 at 2.86 Å) [cuboctahedron]", "Ag2": "7 Pd at 2.80 to 2.87 Å, 4 Ag at 2.82 to 2.85 Å and 1 Pt at 2.82 Å [cuboctahedron]", "Ag3": "6 Pd at 2.79 to 2.86 Å, 5 Ag at 2.82 to 2.89 Å and 1 Pt at 2.84 Å [cuboctahedron]"}, "lowest_mixture_of_other_formulas": [{"formula": "PdAg", "space_group": "R-3m", "share_of_atoms": 0.8, "formation_energy_eV_per_atom": -0.076, "structure_is_from": "the Materials Project"}, {"formula": "PtAg", "space_group": "R-3m", "share_of_atoms": 0.2, "formation_energy_eV_per_atom": -0.082, "structure_is_from": "the Materials Project"}], "energy_above_that_mixture_meV_per_atom": 18}, "structure": {"cell": {"a": 4.872, "b": 5.671, "c": 6.336, "alpha": 77.04, "beta": 74.98, "gamma": 73.77}, "sites": [["Pd", "2i", 0.1995, 0.2955, 0.5991], ["Pd", "2i", 0.4055, 0.0961, 0.1945], ["Pt", "1a", 0, 0, 0], ["Ag", "1c", 0, 0.5, 0], ["Ag", "2i", 0.1999, 0.801, 0.6022], ["Ag", "2i", 0.3947, 0.6005, 0.2041]], "relaxed_in": "r²SCAN", "before_relaxation": {"source": "a calculated one from the Alexandria database", "space_group": "P-1", "cell": {"a": 4.929, "b": 5.76, "c": 6.378, "alpha": 76.98, "beta": 75.01, "gamma": 73.41}, "sites": [["Pd", "2i", 0.1991, 0.295, 0.5991], ["Pd", "2i", 0.4062, 0.0956, 0.1948], ["Pt", "1a", 0, 0, 0], ["Ag", "1c", 0, 0.5, 0], ["Ag", "2i", 0.1996, 0.8009, 0.6028], ["Ag", "2i", 0.3947, 0.601, 0.2037]]}}, "notes_on_the_results": {"notes": ["No lower state came from starting with parallel or opposed spins."]}, "run_times": {"relaxation_and_ground_state": ["The learned potential PET-MAD, first guess at the structure, which DFT may not use (10 atoms): 15 s on 4 vCPUs (AMD EPYC).", "r²SCAN single point (10 atoms, 60 k-points, spin-polarised): 25 s on 4 vCPUs (AMD EPYC).", "r²SCAN single point, 12 runs: from 8 s (10 atoms, 210 k-points, light settings) to 33 s (20 atoms, 126 k-points, spin-polarised, light settings) on 16 vCPUs (AMD EPYC), summing to 3.7 min.", "r²SCAN relaxation, 2 runs (10 atoms): 22 s (240 k-points, 5 steps) and 32 s (560 k-points, 4 steps) on 16 vCPUs (AMD EPYC).", "r²SCAN single point with band energies (10 atoms, 288 k-points, bands at 742 k-points): 32 s on 16 vCPUs (AMD EPYC).", "r²SCAN single point with density of states (10 atoms, 120 k-points, 960-point k-mesh for the density of states): 14 s on 16 vCPUs (AMD EPYC).", "r²SCAN+SOC single point with density of states (10 atoms, 120 k-points, 960-point k-mesh for the density of states): 84 s on 16 vCPUs (AMD EPYC).", "Together these used 1.8 vCPU-hours."]}}